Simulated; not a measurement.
{"property": "capture of carriers at a defect's level", "host": "rhombohedral LaAlO₃", "formula": "LaAlO3", "space_group": "R-3c", "defect": "Bi on a site of Al", "symbol": "Bi_Al", "level": "(+2/+1)", "series": ["Capture at the levels of Bi_Al in rhombohedral LaAlO₃", "Capture at the (+2/+1) level of Bi_Al in rhombohedral LaAlO₃, alone and with a neighbouring defect", "Capture at the (+2/+1) level of defects on a site of Al in rhombohedral LaAlO₃", "Capture at the (+2/+1) level of Bi on a cation's site, in several hosts"], "method": "Every value is calculated by DFT, and not measured, in our plane-wave PAW DFT code. Each is under its method's name: the screened hybrid HSE06; DD-r²SCAN, which is r²SCAN with a share of 1/ε∞ = 0.226 of unscreened exact exchange; the middle-range hybrid HISS; or plain r²SCAN, whose gap is too narrow. The cell has 160 sites, on r²SCAN's lattice, with one mean-value k-point and smooth cutoffs centred on 510 eV (HSE06 and HISS) and 540 eV (DD-r²SCAN and r²SCAN). Each charge's start came from a search of many sites, shapes and spins in r²SCAN and HSE06. HSE06 relaxed those starts. To find two states that a downhill path joins, one charge's structure is then given the other charge and relaxed. Each method relaxed both states at those spins, and followed each along the line through the minima, with closed shells kept unpolarised. Lower electronic states were searched for at both minima's structures, and not at the other points. The points take a looser SCF tolerance than the default, which moved a test's energy by under 0.2 meV. Where the carrier leaves its orbital on the defect, the difference of the two curves is extended as a straight line. Levels have Kumagai and Oba's correction (Phys. Rev. B 89, 195205), and count from that method's own band edges. The ions beyond the cell are added, as a second vibration that a point charge displaces, to the relaxation energies, Huang–Rhys factors, light, barriers and cross-sections. Cross-sections follow Alkauskas, Yan and Van de Walle (Phys. Rev. B 90, 075202), on each method's anharmonic curves. All take HSE06's electron–phonon coupling with the bands within 26 meV of the edge, uncorrected for the cell's charge, and a point charge's Sommerfeld factor at HSE06's harmonic mean mass. That analysis is by our own code. There is no spin–orbit coupling, dispersion term, vibrational entropy or narrowing of the gap by vibrations.", "lab_check": {"result": "This kind missed most of the marks that were set before it was compared with measurements. Only its levels passed. The figures are HSE06's, mostly for Si, Ge and GaN, and no gate oxide or silicon nitride was checked.", "levels": "Passed in HSE06 and DD-r²SCAN, and missed in the other two. 55 of 57 were found, and missed by 0.13 eV on average (10% of the gap), and by up to 0.67. DD-r²SCAN's missed by 0.13, HISS's by 0.18 and r²SCAN's by 0.28. Differences within a host missed by 0.14 eV, which is 90% of their mean size, though those over 0.2 eV had the right sign in 93% of pairs. The only three in oxides (Ga₂O₃ and ZnO) were all about 0.4 eV too shallow (34 to 71% of their depth). HSE06's gaps of GaN and AlN are 8% too narrow, and the other hybrids' 5 to 16% too wide. Oxides' gaps may be further off.", "relaxation_energies": "Missed. 20 were too large by 0.17 eV on average (53% of the measured mean), as an offset and not a factor, and the other hybrids' were larger still. In GaN about 0.07 eV of that comes from how the measured ones are defined. Changes within a host were good to 28%, and those over 0.1 eV had the right sign in 96% of pairs. Ten phonon energies were 37% too low, largely as they leave out the ions beyond the cell.", "light": "Missed. All 16 energies were too low, by 0.45 eV on average (17%; DD-r²SCAN's missed by 12% and HISS's by 11%) and by up to 1.3 in ZnO, though changes over 0.2 eV within a host all had the right sign. Ten widths in GaN were within 11% on average, but their order was unreliable.", "cross_sections": "Missed badly. 30 of 44 got a value. The 16 that release under three times their relaxation energy were off by a median factor of 10, and by up to 10⁵. The other 14 were off by a median factor of about 6,000, and by up to 10¹⁰ or more, nearly all too low, as were all 7 at attractive centres.", "barriers": "Missed. The cross-sections' own had a value for only 11, which missed by 0.02 eV on average, or as much as their size. Of the 16 classical barriers on the curves, 8 were under 0.1 eV, and the rest were 0.12 to 2.3 eV. So a high barrier or a small cross-section here doesn't show that the real capture is slow."}, "known_error": "A random sample, of 69 levels of 25 defects, was repeated in HSE06 in a cell about twice as large, at one k-point. In gaps over 2 eV the levels moved by 0.3% of the gap on average, the relaxation energies by 1.5% of their mean and the barriers by 5% of theirs. In narrower gaps those were 1.3%, 7% and 27%, the last mostly in a few cases. Cross-sections typically moved under twofold, but at worst by over 10⁵ (in Ge). By the later, fuller set of those repeats, about one in nine distances between the minima, and one in seven Huang–Rhys factors, moved by 10% or more. Searching 26 crossings in all coordinates changed their barriers by about 20% of their mean, and lowered 5 by over 0.1 eV. In a small cell, VASP's HSE06 repeated 172 sums of the two relaxation energies to 0.3% of their mean in the wider gaps, and to 0.5% in the narrower. In one more it ended in another electronic state, and was 55% higher. A barrier that rests on an extended curve is rough. Searching 47 defects again, with three times the random moves, found a state that was over 0.1 eV lower at 5 of their 154 stable charges (3%), all in oxides.", "definitions": "Q is the mass-weighted distance along the straight line from the higher charge's minimum (x = 0) to the lower's (x = 1). A charge's relaxation energy is its energy at the other's structure above its own minimum. Its phonon energy is from the cell's curvature along Q about that minimum, and its Huang–Rhys factor counts the phonons in its relaxation. A barrier on the curves is the least classical energy at which the two states meet, with the carrier at its band's edge. Tunnelling or a crossing off the line can make a real activation energy far lower, and a repulsive centre's field adds to it. Marcus's is (released − λ)²/4λ, for the mean relaxation energy λ, where the two are within twofold. A capture is inverted if it releases more than the final charge's relaxation energy. Light's energies are vertical ones, between the level and that band's edge. They're given where they lie in the gap and both charges keep the carrier on the defect, and don't show that it glows. A width is at half height, for a Gaussian. It takes one vibration along the line for all those in the cell, and so is narrower than they would give wherever soft and stiff ones both take part. A cross-section is for direct capture by many phonons alone, into one final structure, and is the coefficient over √(3kT/m), with the density-of-states mass. It leaves out capture through excited or hydrogen-like states, other vibrations, Auger capture and light, so a real one can be far larger. The carrier is taken to be in its band, though many oxides trap holes by themselves. A host's atom between the sites, with an empty site beside it, has sometimes just swung aside by about 1 Å, with its bonds whole. A small v is a vacancy.", "notes_with_values_in_HSE06_unless_they_name_another_method": ["Some of these results are doubtful; see the notes after them."], "band_gap_eV": {"HSE06": 5.47, "DD-r²SCAN": 6.24, "HISS": 6.16, "r²SCAN": 4.39}, "level_above_valence_band_eV": {"HSE06": 3.05, "DD-r²SCAN": 3.59, "HISS": 3.76, "r²SCAN": 2.28}, "distance_between_the_minima_u½Å": {"HSE06": 1.49, "DD-r²SCAN": 1.53, "HISS": 1.53, "r²SCAN": 1.49}, "longest_move_of_an_atom_Å": {"HSE06": 0.1, "DD-r²SCAN": 0.1, "HISS": 0.1, "r²SCAN": 0.1}, "part_of_each_relaxation_energy_from_ions_beyond_the_cell_eV": 0.33, "states": [{"charge": 2, "net_spin_μB": 0, "structure_in_HSE06": "One Bi lies on a 6-fold site of Al, with 6 O at 2.01 Å.", "relaxation_energy_eV": {"HSE06": 1.28, "DD-r²SCAN": 1.36, "HISS": 1.44, "r²SCAN": 1.17}, "phonon_energy_meV": {"HSE06": 63, "DD-r²SCAN": 64, "HISS": 66, "r²SCAN": 59}, "Huang_Rhys_factor": {"HSE06": 19.0, "DD-r²SCAN": 20.0, "HISS": 21.0, "r²SCAN": 18.0}}, {"charge": 1, "net_spin_μB": 1, "structure_in_HSE06": "One Bi lies on a 6-fold site of Al, with 6 O at 2.11 Å.", "relaxation_energy_eV": {"HSE06": 1.42, "DD-r²SCAN": 1.5, "HISS": 1.58, "r²SCAN": 1.32}, "phonon_energy_meV": {"HSE06": 62, "DD-r²SCAN": 63, "HISS": 65, "r²SCAN": 59}, "Huang_Rhys_factor": {"HSE06": 22.0, "DD-r²SCAN": 23.0, "HISS": 24.0, "r²SCAN": 21.0}}], "electron_capture": {"reaction": "Bi_Al(+2) + e⁻ → Bi_Al(+1)", "centre": "attractive", "energy_released_eV": {"HSE06": 2.42, "DD-r²SCAN": 2.66, "HISS": 2.4, "r²SCAN": 2.11}, "barrier_rests_on_an_extended_curve_in": "r²SCAN", "Marcus's_barrier_eV": {"HSE06": 0.21, "DD-r²SCAN": 0.26, "HISS": 0.13, "r²SCAN": 0.15}, "emitted_light_eV": {"HSE06": 1.0, "DD-r²SCAN": 1.16, "HISS": 0.82, "r²SCAN": 0.79}, "its_width_at_0_K_eV": {"HSE06": 0.75, "DD-r²SCAN": 0.77}, "absorbed_light_that_frees_the_carrier_eV": {"HSE06": 3.7, "DD-r²SCAN": 4.02, "HISS": 3.84, "r²SCAN": 3.28}, "doubts_on_the_cross_section": "The coupling along the line is very weak, as it is where symmetry forbids it, so other vibrations, or a band just past the edge, may carry the capture. An attractive centre often captures much faster through its hydrogen-like states.", "direct_multiphonon_cross_section_at_300_K_cm²": {"HSE06": 1.6e-19, "DD-r²SCAN": 6.8e-20, "HISS": 5.8e-19, "r²SCAN": 4.5e-19}, "its_range_among_the_hybrids_in_decades": 0.9, "in_HSE06": {"coupling_eV_per_u½Å": 0.0004, "coupling_taken_at": "Bi_Al(+1)", "Sommerfeld_factor_at_300_K": 9.0, "coefficient_at_300_K_cm³_per_s": 2.4e-12, "cross_section_cm²": {"150 K": 2.2e-19, "450 K": 1.8e-19}, "its_activation_energy_near_300_K_eV": 0.0}}, "hole_capture": {"reaction": "Bi_Al(+1) + h⁺ → Bi_Al(+2)", "centre": "repulsive", "energy_released_eV": {"HSE06": 3.05, "DD-r²SCAN": 3.59, "HISS": 3.76, "r²SCAN": 2.28}, "Marcus's_barrier_eV": {"HSE06": 0.53, "DD-r²SCAN": 0.82, "HISS": 0.84, "r²SCAN": 0.21}, "emitted_light_eV": {"HSE06": 1.76, "DD-r²SCAN": 2.23, "HISS": 2.32, "r²SCAN": 1.11}, "its_width_at_0_K_eV": {"HSE06": 0.65, "DD-r²SCAN": 0.67, "HISS": 0.7, "r²SCAN": 0.6}, "absorbed_light_that_frees_the_carrier_eV": {"HSE06": 4.46, "DD-r²SCAN": 5.08, "HISS": 5.34, "r²SCAN": 3.6}, "direct_multiphonon_cross_section_at_300_K_cm²": {"HSE06": 1.7e-22, "DD-r²SCAN": "under 1e-24", "HISS": "under 1e-24", "r²SCAN": 2.2e-19}, "in_HSE06": {"coupling_eV_per_u½Å": 0.023, "coupling_taken_at": "Bi_Al(+2)", "Sommerfeld_factor_at_300_K": 0.03, "coefficient_at_300_K_cm³_per_s": 1.3e-15, "cross_section_cm²": {"150 K": 2.1e-23, "450 K": 1.4e-21}, "its_activation_energy_near_300_K_eV": 0.11}}, "agreement_between_methods": {"the_level_lies": {"in the gap's upper half": "HSE06, DD-r²SCAN, HISS and r²SCAN"}, "the_lower_barrier_on_the_curves_is": {"the electron's": "HSE06, DD-r²SCAN, HISS and r²SCAN"}, "the_electron's_capture_is": {"inverted": "HSE06, DD-r²SCAN, HISS and r²SCAN"}, "the_hole's_capture_is": {"inverted": "HSE06, DD-r²SCAN, HISS and r²SCAN"}, "range_of_λ_among_the_hybrids_as_percent_of_its_mean": 11}, "atoms_in_HSE06": {"orbital_that_takes_the_carrier": "By Löwdin's projections at x = 0.5 and one k-point, which can make like atoms differ, it has 36% on Bi1 (mostly s), 9% on O1 (mostly p), 9% on O4 (mostly p), 9% on O5 (mostly p), 9% on O2 (mostly p) and 9% on O3 (mostly p), and 1% on the half of the atoms that is furthest from the defect.", "bonds_and_near_distances_that_change_most_Å_from_+2_to_+1": ["O3–Bi1 2.015 → 2.107", "O5–Bi1 2.015 → 2.107", "O2–Bi1 2.014 → 2.106", "O4–Bi1 2.015 → 2.107", "O1–Bi1 2.015 → 2.106", "O6–Bi1 2.015 → 2.107"], "columns": "atom | place at x = 0, in Å from the defect's middle | move to x = 1, in Å | moments at x = 0 and 1, in μB | Bader charges likewise", "nearest_atoms": ["Bi1 | 0.00 0.00 0.00 | 0.00 0.00 0.00 | 0.00 0.25 | 2.76 2.31", "O1 | -0.33 1.62 1.15 | -0.04 0.08 0.04 | 0.00 0.11 | -1.41 -1.45", "O2 | 0.33 -1.62 -1.15 | 0.04 -0.08 -0.04 | 0.00 0.11 | -1.41 -1.45", "O3 | -1.57 0.52 -1.15 | -0.09 0.00 -0.04 | 0.00 0.11 | -1.41 -1.45", "O4 | -1.24 -1.10 1.15 | -0.04 -0.07 0.04 | 0.00 0.11 | -1.41 -1.45", "O5 | 1.24 1.10 -1.15 | 0.04 0.07 -0.04 | 0.00 0.11 | -1.41 -1.45", "O6 | 1.57 -0.52 1.15 | 0.09 0.00 0.04 | 0.00 0.11 | -1.41 -1.45"]}, "curves_in_HSE06": {"columns": "x | Q in u½Å | the cell's energy in eV above its own minimum, of Bi_Al(+2) | of Bi_Al(+1). Brackets mark a point that the curve leaves out, as one charge's electrons are changing their state there or before it, and a dash one that wasn't obtained.", "points": ["-1.46 | -2.18 | 2.618 | –", "-1.10 | -1.64 | 1.416 | –", "-0.73 | -1.10 | 0.614 | (2.943)", "-0.37 | -0.55 | 0.151 | 2.096", "0.00 | 0.00 | 0.000 | 1.092", "0.25 | 0.37 | 0.064 | 0.605", "0.50 | 0.75 | 0.251 | 0.265", "0.75 | 1.12 | 0.552 | 0.065", "1.00 | 1.49 | 0.957 | 0.000", "1.37 | 2.04 | 1.721 | 0.134", "1.78 | 2.66 | 2.792 | 0.590", "2.21 | 3.30 | 4.101 | 1.387", "2.68 | 4.00 | (5.663) | 2.584"]}, "host_crystal": {"primitive_cell_Å": ["-2.6844 1.5498 4.3704", "-2.6844 -1.5498 -4.3704", "0.0000 -3.0997 4.3704"], "supercell_matrix": [[-1, 1, -1], [-1, 1, 3], [3, 1, -1]], "nearest_image_Å": 13.1, "means_over_directions_in_r²SCAN": {"optical_permittivity": 4.42, "static_permittivity": 27.1, "mean_longitudinal_optical_phonon_meV": 78}, "masses_of_one_band_and_valley_in_HSE06": {"electron": {"density_of_states": 0.57, "harmonic_mean": 0.56}, "hole": {"density_of_states": 2.6, "harmonic_mean": 1.6}}}, "notes_on_the_results": {"notes_with_values_in_HSE06_unless_they_name_another_method": ["Bi_Al(+1) is never the lowest charge (a negative U), by at least 0.11 eV: +2 and 0 are equal at 2.93 eV from the valence band's edge."]}, "run_times": ["HSE06 relaxation and search for lower electronic states in our DFT code, 3 runs (160 atoms): 21 to 28 s each on one H100.", "HSE06 in our DFT code: both charges' relaxations, the points of both curves, and the searches for lower electronic states (160 atoms): 149 s on one H100.", "HSE06 relaxation of the perfect supercell, and band edges in the primitive cell, in our DFT code (160 atoms): 13 s on one H100.", "HSE06 electron–phonon couplings with the band edges in our DFT code (160 atoms): 143 s on one H100.", "DD-r²SCAN in our DFT code: both charges' relaxations, the points of both curves, and the searches for lower electronic states (160 atoms): 197 s on one H100.", "DD-r²SCAN relaxation of the perfect supercell, and band edges in the primitive cell, in our DFT code (160 atoms): 14 s on one H100.", "HISS in our DFT code: both charges' relaxations, the points of both curves, and the searches for lower electronic states (160 atoms): 211 s on one H100.", "HISS relaxation of the perfect supercell, and band edges in the primitive cell, in our DFT code (160 atoms): 25 s on one H100.", "r²SCAN in our DFT code: both charges' relaxations, the points of both curves, and the searches for lower electronic states (160 atoms): 934 s on 32 vCPUs (AMD EPYC 9755).", "r²SCAN relaxation of the perfect supercell, and band edges in the primitive cell, in our DFT code (160 atoms): 40 s on 32 vCPUs (Intel Xeon)."]}